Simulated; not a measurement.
{"formula": "MnFe2Cl8", "space_group": "C2/m", "property": "effective masses", "method": {"name": "r²SCAN+U+rVV10 without spin–orbit coupling or phonons, as the bare bands' conductivity masses, averaged over each edge's carriers at 300 K", "program": "The DFT code and BoltzTraP2 26.3.1"}, "notes": ["A carrier's mass is the harmonic mean over directions.", "The distance to the next band is the least at one k-point, among the states within 0.1 eV of the edge.", "The moments are held in their order, which a real crystal may have lost at 300 K. Another order, even of nearly the same energy, can halve or double a heavy mass.", "Values are capped at 50 mₑ. A heavier mass is only rough, and the interpolation's noise can make it far too light.", "These masses can depend strongly on the U, and with the same U two codes differed by a quarter in one of our tests. Real carriers in such a crystal may hop as small polarons, which are left out.", "The remaining notes are on the crystal's structure and ground state.", "In our tests on five chlorides and bromides, the gap in r²SCAN with a U was up to 1.5 eV too narrow.", "r²SCAN+U+rVV10 can choose the wrong magnetic order, or give one to a crystal that really has none."], "caution": "Some of these results are doubtful; see the notes after them.", "structure": {"cell": {"a": 12.679, "b": 7.42, "c": 6.017, "beta": 93.77}, "sites": [["Mn", "2a", 0, 0, 0], ["Fe", "4i", 0.1768, 0, 0.6258], ["Cl", "4i", 0.1677, 0, 0.2545], ["Cl", "4i", 0.3408, 0, 0.7394], ["Cl", "8j", 0.0864, 0.231, 0.7609]], "relaxed_in": "r²SCAN+U+rVV10 (U = 1.7 eV on Mn and 2.5 eV on Fe)", "starting_structure": "a calculated one from the Alexandria database"}, "values": {"electron_mass_mₑ": 16, "electron_masses_by_direction_mₑ": {"along c": 5.6, "along b": "over 50", "normal to the bc plane": "over 50"}, "electron_density_of_states_mass_mₑ": 12, "effective_density_of_conduction_states_at_300_K_per_cm3": 1e+21, "distance_to_the_next_conduction_band_of_its_spin_eV": 0.02, "hole_mass_mₑ": "over 50", "hole_masses_by_direction_mₑ": {"along b": "over 50", "at 17° from c": "over 50", "at 17° from the normal to the bc plane": "over 50"}, "hole_density_of_states_mass_mₑ": 18, "effective_density_of_valence_states_at_300_K_per_cm3": 1.9e+21, "distance_to_the_next_valence_band_of_its_spin_eV": 0.18}, "ground_state": {"method": "r²SCAN+U+rVV10", "program": "dft", "energy_above_hull_meV_per_atom": 52, "magnetic_order": "antiferromagnetic"}, "notes_on_the_results": {"notes": ["Electrons: 5.61 mₑ along c, 160 along b and 2100 normal to the bc plane, with a harmonic mean of 16.2. Their density-of-states mass, with all bands and valleys, is 12.0 mₑ. At the edge's own wavevector, the next band of its spin lies 0.08 eV higher. Among the states within 0.1 eV of the edge, that vertical distance falls to about 0.02 eV.", "Holes: 52 mₑ along b, 110 at 17° from c and 310 at 17° from the normal to the bc plane, with a harmonic mean of 95. Their density-of-states mass, with all bands and valleys, is 18.0 mₑ. At the edge's own wavevector, the next band of its spin lies 0.23 eV lower. Among the states within 0.1 eV of the edge, that vertical distance falls to about 0.18 eV.", "The magnetic cell is twice as large as the crystal's primitive cell. That folds the bands, so the next band can be the same one, brought from another wavevector.", "The remaining notes are on the crystal's structure and ground state.", "The crystal's relaxation moved far from the starting structure."], "on_the_method": {"known_error": "We have no test on magnets or on bands as narrow as its electrons' and holes', whose masses depend strongly on the functional and the U, and whose real carriers often hop as small polarons."}}, "run_times": {"this_property": ["r²SCAN+U+rVV10 single point with band energies, 5 runs (22 atoms, 72 k-points, spin-polarised): from 21 s (bands at 1 k-point) to 4.9 min (bands at 320 k-points) on 16 vCPUs (Intel Xeon), summing to 9.8 min.", "BoltzTraP2, band interpolation and Boltzmann transport (22 atoms, 26 bands, 118 irreducible k-points): 6 s on 4 vCPUs (AMD EPYC).", "Together these used 2.6 vCPU-hours."]}}